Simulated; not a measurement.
{"formula": "Cs3VO(CO3)(O2)2", "space_group": "Cm", "property": "large polarons", "method": {"name": "r²SCAN, by Fröhlich's model and Feynman's solution of it, from the band masses, the Born charges and the vibrations at Γ", "program": "dft", "known_error": "In our tests on six simple semiconductors and halides, the electrons' coupling lay within 20% of the value that follows from measurements in five (listed by Devreese, arXiv:cond-mat/0004497) and was half of it in CuCl (whose measured phonon we took from memory), and holes, edges of d or f bands and compounds of Pb, Bi or Po weren't tested."}, "notes": ["Masses are in electron masses, at the polar phonons' energy from each band edge, and α is the Fröhlich coupling. The model leaves out short-range forces, which can trap a carrier whatever its α.", "Here k is in the reciprocal vectors of the cell that is given.", "The remaining notes are on the crystal's structure and ground state.", "In a chromate or an alkali metal's vanadate, the gap in r²SCAN can be too wide, as four were by 15 to 23% in our tests."], "structure": {"cell": {"a": 9.45, "b": 10.113, "c": 6.18, "beta": 123.3}, "sites": [["Cs", "2a", 0, 0, 0], ["Cs", "4b", 0.0321, 0.2808, 0.5468], ["V", "2a", 0.4038, 0, 0.9144], ["C", "2a", 0.7264, 0, 0.2418], ["O", "2a", 0.3001, 0, 0.6001], ["O", "2a", 0.634, 0, 0.3353], ["O", "2a", 0.6404, 0, 0.9857], ["O", "2a", 0.8855, 0, 0.3765], ["O", "4b", 0.2978, 0.127, -0.003], ["O", "4b", 0.4258, 0.1896, 0.9728]], "relaxed_in": "r²SCAN", "starting_structure": "a measured one from the Crystallography Open Database"}, "values": {"electron_frohlich_coupling": 13.4, "electron_polaron_binding_meV": null, "electron_polaron_mass_m_e": null, "hole_frohlich_coupling": 27.0, "hole_polaron_binding_meV": null, "hole_polaron_mass_m_e": null, "mean_longitudinal_polar_phonon_meV": 24}, "ground_state": {"method": "r²SCAN", "program": "dft", "energy_above_hull_meV_per_atom": 48, "magnetic_order": "none"}, "notes_on_the_results": {"notes": ["ε∞ is 2.66 and ε₀ is 7.05, and 1/ε∞ − 1/ε₀, as a mean over directions, is 0.234. The longitudinal polar modes that screen most lie between 11 and 91 meV. One mean stands for them only roughly.", "Electrons, at the zone-boundary point k = (1, 0, −0.5): the conductivity mass is 5.4, and α uses ⟨√m⟩² = 4.9. Summed over the polar modes, α is 13.37, and with a mean phonon of 24 meV the length √(ħ/2mω) is 5.7 Å. The polaron is bound by 527 meV, and its mass is 2600. The polaron's binding and mass count as no value, since so strongly coupled a carrier may well trap itself and hop, which a large polaron's model doesn't describe.", "Holes, at the zone-boundary point k = (0, 1, 0): the conductivity mass is 17, and α uses ⟨√m⟩² = 20. Summed over the polar modes, α is 27.01, and with a mean phonon of 24 meV the length √(ħ/2mω) is 2.8 Å. The polaron is bound by 1920 meV, and its mass is 280000. With the band's anisotropy, the coupling adds to the polaron's mass, to first order, as α = 38.17 would in a round band. By direction and band, the masses run from about 4.6 to 98 or more, so one mass stands for them only roughly. The polaron's binding and mass count as no value, since so strongly coupled a carrier may well trap itself and hop, which a large polaron's model doesn't describe. Many carriers would lie further from the edge than the band was followed, so the conductivity mass and the polaron's mass are rough.", "Each band within 0.12 eV of an edge is calculated out to 0.4 Å⁻¹ from it, and interpolated smoothly between the calculated directions. The conductivity mass is from the carriers' mean squared speed in those bands, by Boltzmann's weights. Their kT is set to two fifths of the phonons' energy, so that a parabolic band's current would be carried at that energy.", "For the coupling and the range of masses, a band is taken as a parabola in each direction, which understates α and the polaron's mass where it flattens further out. Where it doesn't reach the phonons' energy, the parabola is fitted where it comes nearest to that, and is rough. In the coupling, a split-off band counts by its Boltzmann factor at 300 K, or is left out if it's over 0.04 eV away and flat in some direction. A polaron's mass is the conductivity mass times the factor that Feynman's whole solution gives for the ellipsoid that best fits its band."]}, "run_times": {"this_property": ["r²SCAN DFPT Γ-point phonons, permittivity and Born charges with their ground state (13 atoms, 75 k-points, further k-points of its own for the field's response): 40 s on 16 vCPUs (AMD EPYC).", "r²SCAN single point with band energies, 2 runs (13 atoms, 36 k-points, bands at 105 k-points): 11 to 15 s each on 16 vCPUs (AMD EPYC).", "Together these used 18 vCPU-minutes."]}}